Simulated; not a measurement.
{"formula": "BiRu2O7", "space_group": "I2_12_12_1", "property": "altermagnetism and spin splitting", "method": {"name": "r²SCAN", "program": "dft", "known_error": "Its classing of a given order agreed with a second analysis for all 137 antiferromagnets in our tests, so it is as sure as the calculated order and structure."}, "notes": ["These values belong to the calculated collinear order, which may well not be the real one, and another order would have others.", "The values leave out spin–orbit coupling.", "The remaining notes are on the crystal's structure and ground state.", "Without a U, r²SCAN can turn an insulating oxide or halide with moments into a metal.", "The magnetic orders were compared without spin–orbit coupling, which is strong on Ru, and can change which is lowest.", "r²SCAN can give a metal moments that are too large, or that the real one lacks, and can choose the wrong order."], "values": {"is_altermagnet": false, "largest_spin_moment_within_a_sphere_μB": 1.12, "best_other_order_less_best_altermagnet_meV_per_magnetic_atom": -84}, "structure": {"cell": {"a": 7.161, "b": 7.246, "c": 10.181}, "sites": [["Bi", "4b", 0.25, 0.199, 0], ["Ru", "4a", 0.9912, 0, 0.25], ["Ru", "4b", 0.25, 0.7401, 0], ["O", "4c", 0, 0.25, 0.1755], ["O", "4c", 0, 0.25, 0.5532], ["O", "4c", 0, 0.25, 0.8996], ["O", "8d", 0.1907, 0.4376, 0.3728], ["O", "8d", 0.1929, 0.0477, 0.3785]], "relaxed_in": "r²SCAN", "starting_structure": "a calculated one from the Materials Project"}, "ground_state": {"method": "r²SCAN", "program": "dft", "energy_above_hull_meV_per_atom": 94, "magnetic_order": "antiferromagnetic"}, "notes_on_the_results": {"notes": ["In the calculated order, spins are opposed in all of the Ru1–Ru2 pairs at 3.53 Å and in all of the Ru2–Ru2 pairs at 3.58 Å. An element's sites are numbered as they come in the structure. The real crystal's pattern can be another.", "It isn't an altermagnet, since a translation takes one spin's atoms to the other's, which makes the two spins' bands the same at every k-point. Of the orders that were searched, the best altermagnet lies 84 meV per Ru higher. That compares the best order of each sort on the structure and k-points of the search's rougher runs, and so leaves out what each gains by relaxing."]}}